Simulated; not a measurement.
{"formula": "Mo3Si", "space_group": "Pm-3n", "property": "relaxed structure and ground state", "method": {"name": "AM05", "program": "VASP 6.6.1", "in_general": "The crystal is relaxed with density functional theory in VASP, a plane-wave PAW code, using AM05, a GGA functional, with spin. DFT starts from a learned potential's guess (PET-MAD or PET-OMat) where that lies near the starting structure, and from the starting structure too where the guess goes far. A few collinear magnetic orders are tried wherever a moment survives, and the relaxation keeps the starting symmetry unless such an order lowers it. All this is at 0 K, for perfectly ordered crystals, without zero-point energy, spin–orbit coupling, a Hubbard U or long-range dispersion forces. VASP gives the energies, forces and stresses, and our own optimiser moves the atoms and the cell, with the stress corrected for the finite cutoff."}, "values": {"volume_Å3_per_atom": 14.29, "density_g_per_cm3": 9.18, "formation_energy_eV_per_atom": -0.399, "band_gap_eV": 0.0, "magnetic_order": "none"}, "structure": {"cell": {"a": 4.853}, "sites": [["Mo", "6c", 0.25, 0, 0.5], ["Si", "2a", 0, 0, 0]], "relaxed_in": "AM05", "starting_structure": "a measured one from the Crystallography Open Database", "before_relaxation": {"space_group": "Pm-3n", "cell": {"a": 4.889}, "sites": [["Mo", "6c", 0.25, 0, 0.5], ["Si", "2a", 0, 0, 0]]}}, "measured": ["Measured at an unlisted temperature: a = 4.889 Å (Dopovidi Akademii Nauk Ukrains'koi RSR, Seriya A: Fiziko-Tekhnichni ta Matematichni Nauki, page 553, 1970; COD 1539541). The relaxed volume is 2.2% smaller."], "notes_on_the_results": {"notes": ["Relaxed Mo₃Si: space group Pm-3n, 8 atoms in the primitive cell, 14.29 Å³ per atom, 9.18 g/cm³", "Neighbours: Mo has 10 Mo (2 at 2.43 and 8 at 2.97 Å) and 4 Si at 2.71 Å. Si has 12 Mo at 2.71 Å [icosahedron].", "Formation energy: −0.399 eV per atom, from bcc Mo (space group Im-3m) and Si (space group Fd-3m).", "Magnetism: no moments. No lower state came from starting with parallel spins.", "Band gap (AM05): none, so it is a metal. The density of states at the Fermi level, averaged over about 0.1 eV, is 0.42 per eV per atom."]}, "run_times": {"this_calculation": ["VASP, AM05 single point, 4 runs (8 atoms): from 36 s (256 k-points, spin-polarised, light settings) to 3.1 min (256 k-points, light settings) on 16 vCPUs, summing to 7.2 min.", "The learned potential PET-OMat, finite-difference Hessian to precondition DFT's relaxation (8 atoms): 8 s on 4 vCPUs (AMD EPYC).", "VASP, AM05 relaxation (8 atoms, 256 k-points, 3 steps): 47 s on 16 vCPUs (Intel Xeon).", "VASP, AM05 single point with band energies (8 atoms, 500 k-points, bands at 72 k-points): 55 s on 16 vCPUs (AMD EPYC).", "Together these used 2.4 vCPU-hours."]}}